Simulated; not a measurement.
{"formula": "Tl2CeUO6", "space_group": "Fm-3m", "property": "effective masses", "method": {"name": "r²SCAN without spin–orbit coupling or phonons, as the bare bands' conductivity masses, averaged over each edge's carriers at 300 K", "program": "The DFT code and BoltzTraP2 26.3.1"}, "notes": ["The distance to the next band is the least at one k-point, among the states within 0.1 eV of the edge.", "A density-of-states mass gives the effective density of states at 300 K, and can lie under the conductivity mass where a band isn't parabolic.", "In reality an actinide's 5f bands are much changed by spin–orbit coupling and by correlation, which are left out, so the figures for any edge that is made of them are only a rough guide.", "The remaining notes are on the crystal's structure and ground state.", "Where empty 5f levels set the gap, that in r²SCAN can be far narrower than a hybrid functional's, and we haven't tested it against measurement.", "With spin–orbit coupling a gap in r²SCAN is usually too narrow, so it needn't be nearer the real one than the gap without."], "caution": "Some of these results are doubtful; see the notes after them.", "values": {"electron_mass_mₑ": 47, "electron_density_of_states_mass_mₑ": 28, "effective_density_of_conduction_states_at_300_K_per_cm3": 3.6e+21, "conduction_bottom_at": "X", "distance_to_the_next_conduction_band_eV": 0.09, "hole_mass_mₑ": 0.73, "hole_density_of_states_mass_mₑ": 2.0, "effective_density_of_valence_states_at_300_K_per_cm3": 6.9e+19, "valence_top_at": "X", "distance_to_the_next_valence_band_eV": 0.47}, "structure": {"cell": {"a": 8.7}, "sites": [["Tl", "8c", 0.25, 0.25, 0.25], ["Ce", "4a", 0, 0, 0], ["U", "4b", 0.5, 0.5, 0.5], ["O", "24e", 0.2599, 0, 0]], "relaxed_in": "r²SCAN", "starting_structure": "a calculated one from the Alexandria database"}, "ground_state": {"method": "r²SCAN", "program": "dft", "energy_above_hull_meV_per_atom": 53, "magnetic_order": "none"}, "notes_on_the_results": {"notes": ["The conduction band may be cerium's 4f, which r²SCAN misplaces."], "on_the_method": {"known_error": "We have no test on bands as narrow as its electrons', whose masses depend strongly on the functional, and whose real carriers often hop as small polarons."}}, "run_times": {"this_property": ["r²SCAN single point with band energies, 4 runs (10 atoms, 4×4×4 k-mesh): from 9 s (bands at 20 k-points) to 18 s (bands at 72 k-points) on 4 vCPUs (Intel Xeon), summing to 59 s.", "r²SCAN single point with band energies, 2 runs (10 atoms, 4×4×4 k-mesh, bands at 320 k-points): 11 to 14 s each on 16 vCPUs (Intel Xeon).", "BoltzTraP2, band interpolation and Boltzmann transport (10 atoms, 10 bands, 239 irreducible k-points): 13 s on 4 vCPUs (Intel Xeon).", "Together these used 11 vCPU-minutes."]}}